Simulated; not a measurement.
{"property": "core-level binding energies and their shifts (XPS)", "surface": "hydroxylated α-Al₂O₃(0001), with 15.3 bridging OH per nm²", "species": "What this step leaves on the surface.", "step": "First ligand exchange, on hydroxylated α-Al₂O₃(0001), with 15.3 bridging OH per nm²: SbCl₃ binds at O–H and loses Cl as HCl", "equation": "O–H* + SbCl₃ → O–SbCl₂* + HCl", "notation": "A star marks what is bound to the surface.", "molecules": ["SbCl₃, antimony trichloride", "HCl, hydrogen chloride"], "structure_from": "r²SCAN+rVV10 in our DFT code relaxed it, after a search with a learned potential. In that functional the step's energy is -0.45 eV, where a negative one is downhill. That doesn't show that the step occurs, and the product may have lower forms.", "series": ["Core levels after a step on several surfaces: SbCl₃ binds at X–H and loses Cl as HCl, changing the surface", "Core levels after a step on hydroxylated α-Al₂O₃(0001), with 15.3 bridging OH per nm²: MCl₃ binds at O–H and loses Cl as HCl, changing the central atom M", "Core levels after a step on hydroxylated α-Al₂O₃(0001), with 15.3 bridging OH per nm²: SbL₃ binds at O–H and loses L as HL, changing the ligand L"], "slab": "The slab was cut from the bulk crystal, with 4 Al–O₃–Al layers, of which the lowest is held. Each outer Al was replaced by three H. Its back is bare and relaxed. Here its cell has 49 Al, 84 O, 20 H, Sb and 2 Cl in all, on 1.37 nm², which makes 0.73 of the added species per nm².", "definition": "A binding energy is the energy that takes one electron out of that atom's core shell, with the other electrons relaxed and the nuclei held, as in the main line of an X-ray photoelectron spectrum (XPS). It counts from the clean face's vacuum level, with the substrate's own lines held where they are on the clean face, as spectra are aligned in practice. A measured spectrum counts from the sample's Fermi level, and so lies several eV lower, so it's the distances between the lines here, the substrate's included, that compare with one. A shift is this line less the other, so that a positive one is a higher binding energy. Its initial-state part is the change in the depth of the shell's Kohn–Sham level without a hole, and its final-state part is the rest, which is negative where the hole is better screened. Satellites, multiplets and vibrations are left out.", "method": "Plane-wave PAW DFT in VASP 6.6.1, in r²SCAN, HSE06 and PBEsol, all on that one structure, with a cutoff of 450 eV, real-space projectors, Gaussian smearing of 0.05 eV, the Γ point, and the Coulomb kernel cut off across the vacuum. The PAW files are Al_GW, O, H, Sb_d_GW and Cl_GW. Each energy is the difference of two self-consistent total energies, with and without the hole (ΔSCF). The hole is spherical and has no spin, and the rest of the core is frozen. The runs have no spin. The electron leaves the slab. Our own classical correction turns the thin slab, with a hole in every cell, into a thick solid with one hole. It treats the hole as a charge in a layered dielectric (after Komsa and Pasquarello, Phys. Rev. Lett. 110, 095505, 2013), whose permittivity is the slab's own answer to a field in r²SCAN. With a hole the bands' fillings are held, with few or no empty bands, so VASP's warnings of too few bands and of their order are expected. The energy is minimised until a step gains under 3 meV, or for at most 16 steps (twice, if those still gain over 30), in PBEsol from the ground state's orbitals, and then in each other functional from the last one's. That aims at the state which grows out of the ground state, though where the hole pulls an empty level down, electrons can drift into it. Charges are Bader's, from critic2, and count the hole's own. They're only a rough guide to a shift, since a hole makes its atom's basin swell, and the border between two atoms of one element moves easily. So a species' gain of Bader electrons overstates what the hole draws from the slab, most of all where its atom is bonded to the surface. A bond here is a distance within about 0.4 Å of the sum of two covalent radii.", "scale": "The calculation gives only differences, so each functional is made to match one measured line of each element, which no shift depends on: Sb 3d5/2 at 528.2 eV from the Fermi level in antimony (as given by the X-Ray Data Booklet), with HSE06 made to match r²SCAN on SbH3 gas instead; Cl 2p3/2 at 207.39 eV in HCl gas (as given by Beach, 1985); O 1s at 539.9 eV in H2O gas (as given by Ozaki et al., 2016); Al 2p3/2 at 72.7 eV from the Fermi level in aluminium (as given by Preobrajenski et al., 2021), with HSE06 made to match r²SCAN on AlCl3 gas instead. ", "known_errors": "Our lab check was on OH, water and small molecules on oxides, half of them on TiO₂. r²SCAN missed 14 measured shifts between two lines of one element in one sample by 0.30 eV on average, or 11% of their mean size (HSE06 by 0.31 eV and PBEsol by 0.29 eV), and by 1.1 at most, and had the right sign in 14 of the 14 of 0.2 eV or more. It missed 4 distances between lines of unlike elements by 0.34 eV on average, or 0.16% (HSE06 by 0.26 eV and PBEsol by 0.53 eV), and by 0.5 at most. That met our own marks. It had no case like this one, with such a species on this sort of substrate, so these values' errors may be larger. The scale of Sb and Al is set in a metallic crystal, and carries over to other materials less well. On such scales r²SCAN's binding energies of gases were off from measurements by -0.1 to +0.1 eV for Sn, -1.2 to -0.3 eV for Ti, -1.1 to -0.3 eV for Cr, +0.3 to +0.4 eV for Fe and +0.2 to +0.9 eV for Co (at most 0.3%), and no other element was tested. A distance between such a line and another element's has that error too, and shifts between like compounds should be surer. On the molecules by which we chose the PAW files, r²SCAN's shifts differed on average from those of all-electron PySCF, whose whole core relaxes, by 0.01 eV for Sb (0%; 3 molecules; 0.03 eV in the final-state part alone), 0.09 eV for Cl (3%; 7 molecules; 0.03 eV in the final-state part alone), 0.03 eV for O (2%; 8 molecules; 0.05 eV in the final-state part alone) and 0.15 eV for Al (6%; 6 molecules; 0.09 eV in the final-state part alone). In tests on a few insulators and semiconductors, a line moved by 0.03 eV on average and 0.16 at most with the holes twice as far apart, at the same coverage (21 holes, in PBEsol); by 0.03 eV on average and 0.10 at most with a thicker slab (9 holes, in PBEsol); by 0.01 eV on average and 0.08 at most with a finer k-mesh (15 holes, in PBEsol); by 0.03 eV on average and 0.13 at most with a cutoff of 600 eV and exact projectors (9 holes, in r²SCAN). Between our thin slabs of one compound, the distance of the substrate's own lines from each other varies by up to about 0.4 eV (0.7 in SrTiO₃). No shift of a surface species from a free molecule was checked against measurements, and such a one also has the error of the face's vacuum level. The lines are for this coverage, and include the field of the species in the other cells. In three PBEsol tests outside metals, a quarter of the coverage moved a line by 0.14 to 0.37 eV, or 14 to 27% of the species' change to the vacuum level. A line also depends on its structure: bonds 0.02 Å shorter moved one molecule's Hf 4f by 0.22 eV.", "substrate": {"about": "Its own lines are of a hole on one atom near the clean slab's middle, which is only 4 Å under its outermost atoms, moved by their initial-state shifts to the mean of that element's atoms there.", "binding_energy_eV": {"Al 2p3/2": {"r²SCAN": 77.52, "HSE06": 77.42, "PBEsol": 77.28}, "O 1s": {"r²SCAN": 534.24, "HSE06": 534.16, "PBEsol": 534.34}}, "standard_deviation_of_those_atoms'_levels_in_r²SCAN_eV": {"Al": 0.13, "O": 0.04}, "electronic_permittivity_in_the_slab's_middle_in_r²SCAN": 3.1, "change_of_the_vacuum_level_from_the_clean_face's_in_r²SCAN_eV": 1.11}, "lines": [{"line": "Sb 3d5/2", "atom": "Sb1", "which_is": "Sb in Cl2Sb, bonded to 2 Cl, and to O of the surface", "atoms_like_it_with_itself": 1, "bond_lengths_ang": {"Cl": [2.46, 2.47], "surface O": [1.95]}, "height_over_the_clean_face's_outermost_heavy_atom_ang": 1.8, "doubt": "Its energy was slow to settle, probably as electrons drifted into a level that the hole pulls down. So every functional's value may include some or all of that transfer, and a measured line may be split, or lie higher. ", "binding_energy_eV": {"r²SCAN": 534.54, "HSE06": 534.69, "PBEsol": 534.44}, "in_r²SCAN": {"bader_charge_without_and_with_the_hole_e": [1.8, 2.03], "species'_gain_of_bader_electrons_with_the_hole": 0.35, "correction_for_the_hole's_images_already_included_eV": 2.42}}, {"line": "Cl 2p3/2", "atom": "Cl2", "which_is": "Cl in Cl2Sb, bonded to Sb", "atoms_like_it_with_itself": 2, "bond_lengths_ang": {"Sb": [2.47]}, "hydrogen_bonds": ["accepted from O, 2.29 Å from the H"], "height_over_the_clean_face's_outermost_heavy_atom_ang": 2.7, "doubt": "Its energy was slow to settle, probably as electrons drifted into a level that the hole pulls down. So every functional's value may include some or all of that transfer, and a measured line may be split, or lie higher. ", "binding_energy_eV": {"r²SCAN": 202.57, "HSE06": 202.55, "PBEsol": 202.64}, "in_r²SCAN": {"bader_charge_without_and_with_the_hole_e": [-0.63, 0.06], "species'_gain_of_bader_electrons_with_the_hole": 0.2, "range_of_the_like_atoms'_initial-state_shifts_from_this_one_eV": [0.0, 0.15], "correction_for_the_hole's_images_already_included_eV": 2.49}}, {"line": "O 1s", "atom": "O3", "which_is": "surface O bonded to 2 Al, and to Sb of the species", "atoms_like_it_with_itself": 1, "bond_lengths_ang": {"Al": [1.83, 1.96], "species Sb": [1.95]}, "hydrogen_bonds": ["accepted from O, 2.20 Å from the H"], "height_over_the_clean_face's_outermost_heavy_atom_ang": 0.0, "doubt": "Its energy was slow to settle, probably as electrons drifted into a level that the hole pulls down. So every functional's value may include some or all of that transfer, and a measured line may be split, or lie higher. ", "binding_energy_eV": {"r²SCAN": 534.54, "HSE06": 534.49, "PBEsol": 534.64}, "shifts": [{"from": "the substrate's own line", "eV": {"r²SCAN": 0.3, "HSE06": 0.33, "PBEsol": 0.3}, "initial-state_part_in_r²SCAN_eV": 0.53, "final-state_part_in_r²SCAN_eV": -0.23}], "in_r²SCAN": {"bader_charge_without_and_with_the_hole_e": [-1.44, -0.86], "correction_for_the_hole's_images_already_included_eV": 2.3}}], "agreement_of_the_functionals": {"shifts_whose_sign_they_agree_on": 1, "shifts_whose_sign_they_disagree_on": 0, "their_mean_span": "0.03 eV, or 10% of the shifts' mean size"}, "clean_face's_top_atoms'_binding_energies_in_r²SCAN_eV": ["O bonded to H and 2 Al, 0.0 Å deep: 535.89", "O bonded to 4 Al, 2.2 Å deep: 534.48"], "structure": {"about": "In Å, with z along the outward normal. The atoms with lines are numbered, and the rest of the species and the slab's nearest atoms follow.", "cell_ang": [[12.576, 0.0, 0.0], [-6.288, 10.891, 0.0], [0.0, 0.0, 20.0]], "atoms": ["Sb1 0.00 0.00 0.00", "Cl2 -1.45 1.75 0.96", "O3 -0.06 0.85 -1.75", "Cl 2.01 1.02 1.00", "Al 1.02 2.00 -2.67", "Al 0.14 -0.58 -3.08", "H 2.72 1.56 -0.96", "H -2.25 1.06 -1.81", "H -1.71 3.01 -0.94", "O -0.99 -1.49 -1.79", "O 1.54 -1.13 -1.77", "O 1.31 0.53 -3.96", "O -0.35 2.44 -3.94", "O 2.58 1.49 -1.92", "H 2.30 -0.52 -1.79", "O 0.61 3.51 -1.79", "O -1.45 -0.17 -3.95", "O -1.94 3.08 -1.87", "O -2.96 0.39 -1.81", "H -0.59 -2.37 -1.68", "Al -2.57 -1.14 -2.70", "H -4.21 2.14 -0.95", "Al -1.67 1.46 -4.80", "Al -0.76 4.04 -3.00", "H 1.36 4.12 -1.74"]}, "run_times": ["the ground state of a slab in VASP, in PBEsol and then r²SCAN and then HSE06, with its answer to a field (156 atoms): 4,849 s on 16 vCPUs (AMD EPYC).", "a core hole of a slab in VASP, in PBEsol and then r²SCAN and then HSE06, 3 runs (156 atoms): 2,238 to 3,603 s each on 16 vCPUs (AMD EPYC, Intel Xeon)."]}